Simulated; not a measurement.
{"film": "amorphous InGaZnO₄ (cooled at 3 K/ps)", "defect": "one added H", "series": "Added H atoms in amorphous InGaZnO₄ (cooled at 3 K/ps), from site to site", "method": "Plane-wave PAW DFT in our DFT code, at the one k-point (¼, ¼, ¼) and at the film's own fixed lattice. r²SCAN found the structures, with the middle of a smooth cutoff at 330 eV in the searches and then at 540 eV. HSE06, DD-PBE0 and HISS are single points at those structures, at 510 eV. DD-PBE0 has 1/ε∞ = 0.275 of exact exchange, by the film's calculated ε∞, and HISS is a double range-separated hybrid. An even number of electrons was relaxed without spin, and then tested for a lower magnetic state in r²SCAN, but in the hybrids only at saddles with a narrow gap. \"HSE06, relaxed\" is no single point, but has each structure converged again in HSE06. At each charge DFT relaxed starting structures about the site, and for a full shell that stayed there a learned potential proposed more. The lowest form at the site was taken, which needn't be the lowest in the cell. Where hops were searched, it then settled, step by step, into any lower minimum that it reaches with its electrons kept, either over less than 0.2 eV or, if that minimum is no hop away, by a way no higher than its lowest hop. Values are for the settled form unless they say otherwise. H was searched throughout one sphere, of radius 3.5 Å about an O, so its forms lie at different places. At +1 it's a hydroxyl. At −1 it was searched as H⁻ on metal, and separately as a hydroxyl beside two electrons that metals trap within 4.2 Å of the H, and a level takes the lower of those in each method unless it says otherwise. That second search mostly began by drawing two metals together as the O between them made way. It had no learned potential, hops or settling, so how fast its form arises is unknown, and charge 0 wasn't started from it. A formation energy has the Fermi level at the conduction edge, counts O from ½O₂ and H from ½H₂ at rest, and has Kumagai and Oba's correction for a charge's images. A level (q/q′) is the Fermi level at which those charges tie. Levels are counted from the same method's conduction edge in the perfect cell, with its atoms at rest, so a negative one is in the gap and a positive one in the band. That edge is at Γ, from a 2×2×2 mesh. Electrons that spread over more than a quarter of the atoms are the band's, and give no value. Atoms' shares and charges, lengths and harmonic wavenumbers are r²SCAN's. A free energy adds the ideal gas and three modes for each atom that comes or goes, and no other change in the film's vibrations or edges. To see whether the glass itself had relaxed, each full shell's form was undone, with any missing O put back in the best of up to 25 holes. A form one hop away wasn't, and may include such a gain. It's the end of one of the lowest few hops, and others may end lower. In, Ga and Zn count as bonded to O within 2.65, 2.35 and 2.5 Å, and to H within 2.45, 2.2 and 2.25. A bond to O is broken or made if it passes that by 0.15 Å on both sides. Coordinates are in Å from the O, the vacant site, the H or the middle of two H.", "film's_making": "The film is modelled by 8 cubic, periodic and stoichiometric cells of 168 atoms, with no surface and no hydrogen of their own. A learned potential cooled each from a melt, at 3 K/ps from 1,900 to 700 K, at no pressure. r²SCAN relaxed the cells to zero pressure, though a cube keeps a shear stress of about 1 GPa, and aged them: it put a vacancy (neutral, and +2) or a proton at each O, or a hydride beside each metal atom, relaxed, undid that and relaxed again, and kept any form that was over 0.04 eV lower with no O–O or metal–metal bond. A wider search can still find lower ones. A sputtered or ALD film isn't made so, and its structure may differ.", "known_errors": "At 34 sites r²SCAN's search was repeated with twice the effort and another seed. Of their 60 forms, 49 kept their energy within 0.05 eV. Seven came out lower, by up to 0.4 eV (about 30% of r²SCAN's gap), and four higher, by up to 0.75. Forms in five compositions were relaxed again in cells eight times as large, in r²SCAN at the lower cutoff and with no new search. Some bare vacancies then gave their electrons to the band, and fell by 0.4 to 1.5 eV (30% of r²SCAN's gap or more), so the small cell can hold forms that a film wouldn't. They were all three neutral ones whose filled level lay within 0.3 eV of the conduction edge, three of 13 from there to 0.7, and seven of nine at +1 within 0.6, but none of 13 deeper forms. With electrons kept at the defect, 39 levels moved by 0.05 eV (root mean square; 4% of that gap), and 81 formation energies by 0.06, but 20 others, in which more than five atoms move over 0.5 Å, by 0.18 (15%). At the same structures, 16 r²SCAN levels differed in VASP by 0.04 eV, and 40 formation energies by 0.07 (root mean squares; 3 and 5% of the gap). From each method's conduction edge, 29 levels lay on average 0.57 eV higher in r²SCAN than in the RPA with G₀W₀'s edge, and 0.40 higher in HSE06 (19 and 14% of G₀W₀'s gap). DD-PBE0's and HISS's differed from the RPA's by 2 and 5% of it (root mean squares), though their gaps are 17% wider. Those tests were made before the hydroxyl was searched at −1. With about twice the starts its energy stayed within 0.05 eV at 17 of 24 sites, fell at six, by up to 0.3 eV (about 25% of r²SCAN's gap), and rose at one, by 0.4. A site then also starts from the whole cell's other minima, which lowered about one in eight, by a median of 0.3 eV and up to 1.2. Others may be missed by as much. In cells eight times as large, 20 forms with two electrons trapped beside one H were relaxed again too. Five of the nine whose filled level lay over r²SCAN's conduction edge or within 0.3 eV of it gave them to the band, but none of 11 deeper ones. With their electrons kept, their levels moved by 0.05 eV (root mean square; 3% of r²SCAN's gap). With the hydroxyl, 13 r²SCAN levels differed in VASP by 0.02 eV (2% of the gap), and 11 lay on average 0.57 eV over the RPA's, HSE06's 0.36 over, DD-PBE0's 0.04 under and HISS's 0.06 over (19, 12, 1 and 2% of G₀W₀'s gap). The correction for images puts its whole charge at the H, which by a model of two point charges lowers its level by about 0.02 eV.", "lab_check": "We found no measured thermodynamic level or formation energy of this defect in an amorphous film, so those and their trends with composition are unchecked. r²SCAN and HSE06 make H a shallow donor in crystalline ZnO, In₂O₃ and β-Ga₂O₃, as H or muonium is observed to be, while DD-PBE0 and HISS put its (+1/−1) level 0.3 eV under β-Ga₂O₃'s conduction edge. In dense amorphous InGaZnO₄ each method makes the lowest H⁺ stabler than the lowest H⁻ up to the conduction edge, in all eight cells, and in HSE06 no neutral atom was stable at any of 58 sites, as measured carriers and muons imply. A hydroxyl beside two trapped electrons, which was searched after that check, is stabler than the cell's lowest H⁺ at the edge in one of them in DD-PBE0 and HISS, and in none in r²SCAN or HSE06. With no bar set, H⁻'s filled level there (at the 50 or so sites where it stood out from the valence band) was on average 27% shallower in HSE06 than a measured state that grows with H but may be OH's, and 3 to 6% deeper in HISS and DD-PBE0. Five of hydrogen's harmonic wavenumbers in crystalline ZnO and In₂O₃ were 5.3% from measured ones in r²SCAN (root mean square, with the stretches' anharmonicity taken out), which just misses our bar of 5%. HSE06's gap of amorphous InGaZnO₄ is 21% under measured ones, and DD-PBE0's and HISS's are 8 to 9% over.", "cell": {"atoms": "In24 Ga24 Zn24 O96", "side_Å": 12.9, "film's_density_g/cm³": 5.88}, "site": "cell 7, site 75, an O that was chosen at random, apart from its cell's others", "cell's_gap_eV": {"r²SCAN": 1.55, "HSE06": 2.64, "DD-PBE0": 3.58, "HISS": 3.56, "HSE06, relaxed": 2.7}, "calculated_static_permittivity_in_the_correction": 12.8, "charges": [{"charge": "+1", "starting_structures": "57, of which 13 went to another place or bonding", "hydrogen_is": "a hydroxyl", "hydrogen": [{"nearest_O_Å": 1.004, "next_O_Å": 1.68, "between_those_O_Å": 2.68, "nearest_O's_metals": "Zn at 2.01 Å (4 O), Zn at 2.03 Å (4 O), In at 2.19 Å (6 O)", "Bader_charge_e": 0.62}], "from_the_chosen_site_Å": 3.24, "film's_change": {"furthest_move": "Zn by 0.79 Å", "move_over_0.5_Å": "1 Zn and 1 O", "bonds_broken": "1 Zn–O", "bonds_made": "2 Zn–O"}, "atoms_within_3.5_Å_xyz": "H 0.00 0.00 0.00; O 0.38 -0.50 0.79; O -0.46 0.85 -1.38; Zn 1.12 1.09 1.78; Zn 1.43 -1.97 -0.13; In -1.36 -1.18 1.93; O -2.29 -1.36 -0.06; Zn -2.12 -0.12 -1.61; In 1.39 0.78 -2.43; O 2.34 -0.94 -1.53; O 2.87 0.98 0.91; O 0.18 -2.78 -1.52; O -1.44 0.70 2.83; O 0.39 2.90 1.61; Zn -0.99 2.67 -1.99", "H's_wavenumbers_cm⁻¹": [2955, 1150, 1086], "formation_energy_eV": {"r²SCAN": -0.64, "HSE06": -0.47, "DD-PBE0": -0.08, "HISS": -0.13, "HSE06, relaxed": -0.42}, "of_which_the_images'_correction_in_r²SCAN_eV": 0.1, "a_lower_form_one_hop_away": {"hop": "the proton moves to another O", "barrier_in_r²SCAN_eV": 0.57, "formation_energy_eV": {"r²SCAN": -0.72, "HSE06": -0.55, "DD-PBE0": -0.17, "HISS": -0.24, "HSE06, relaxed": -0.51}}, "to_add_for_a_free_energy_eV": {"for its H, against 0.05 bar of H₂": {"100 °C": 0.44}}}, {"charge": "0", "searched_without": "any start from the hydroxyl beside trapped electrons, which with one electron may be a form too, and the lowest", "starting_structures": "2, of which 1 trapped their charge elsewhere in the film and 1 gave electrons to the conduction band", "no_form": "r²SCAN found none here, and the hybrids weren't tried."}, {"charge": "−1", "searched_as": "H⁻ on metal", "starting_structures": "45, of which 12 went to another place or bonding and 10 gave electrons to the conduction band", "hydrogen_is": "H on metal", "hydrogen": [{"nearest_O_Å": 2.269, "its_metals": "In at 1.78 Å (4 O), Ga at 1.88 Å (4 O)", "Bader_charge_e": -0.47}], "from_the_chosen_site_Å": 2.83, "film's_change": {"furthest_move": "O by 1.69 Å", "move_over_0.5_Å": "1 O and 1 Zn", "bonds_broken": "1 In–O and 1 Zn–O", "bonds_made": "2 Zn–O"}, "atoms_within_3.5_Å_xyz": "H 0.00 0.00 0.00; In 0.60 1.32 -1.04; Ga -1.71 -0.11 0.77; O -1.02 -1.84 0.85; Ga 0.44 -2.51 -0.03; O -1.01 1.06 2.10; O 1.39 2.14 0.80; O -2.63 0.38 -0.84; Ga 0.80 1.35 2.35; O -0.27 0.63 -2.83; O 0.80 -2.33 -1.84; O 2.44 1.11 -1.90; O -0.95 2.93 -1.14; O 2.00 -2.56 0.86; O 1.82 -0.22 2.95", "H's_wavenumbers_cm⁻¹": [1750, 744, 668], "highest_filled_Kohn–Sham_level_with_over_8%_on_H,_where_near_or_over_the_valence_edge_eV": {"DD-PBE0": -3.45, "HISS": -3.42}, "formation_energy_eV": {"r²SCAN": 1.06, "HSE06": 0.88, "DD-PBE0": 0.47, "HISS": 0.53, "HSE06, relaxed": 0.85}, "of_which_the_images'_correction_in_r²SCAN_eV": 0.11, "to_add_for_a_free_energy_eV": {"for its H, against 0.05 bar of H₂": {"100 °C": 0.31}}}, {"charge": "−1", "searched_as": "a hydroxyl beside two trapped electrons", "starting_structures": "100, of which 49 gave electrons to the conduction band, 6 trapped their charge elsewhere in the film and 7 went to another place or bonding. The structure given was relaxed from a minimum of another search in this cell", "hydrogen_is": "a hydroxyl", "hydrogen": [{"nearest_O_Å": 0.968, "next_O_Å": 2.61, "between_those_O_Å": 3.41, "nearest_O's_metals": "Zn at 1.98 Å (4 O), Zn at 2.19 Å (4 O), In at 2.38 Å (4 O)", "Bader_charge_e": 0.56}], "trapped_electrons": {"of_the_highest_filled_level": "In with 4 O has 24% (and gains 0.71 e), Ga with 4 O has 12% (and gains 0.33 e)", "closest_of_those_metals": "In–Ga at 2.66 Å, against 3.32 in the perfect film"}, "from_the_chosen_site_Å": 3.44, "film's_change": {"furthest_move": "O by 1.31 Å", "move_over_0.5_Å": "3 O, 2 Ga and 1 Zn", "bonds_broken": "1 In–O, 2 Ga–O and 1 Zn–O", "bonds_made": "3 Ga–O and 2 Zn–O"}, "atoms_within_3.5_Å_xyz": "H 0.00 0.00 0.00; O -0.20 0.09 -0.94; Zn -1.80 -1.04 -1.22; O 1.18 -1.63 1.66; Zn 1.61 0.22 2.14; In 1.96 0.15 -1.96; Zn -0.65 2.09 -1.71; O -1.78 -2.22 0.40; O 0.83 2.03 2.02; In -0.82 -2.06 2.36; Ga -0.65 2.92 1.43; O -0.96 -0.15 3.20; Zn 2.01 -2.75 0.25; O 3.25 0.58 1.01", "H's_wavenumbers_cm⁻¹": [3710, 839, 574], "trapped_electrons'_Kohn–Sham_level_eV": {"r²SCAN": -0.2, "HSE06": -0.76, "DD-PBE0": -1.59, "HISS": -1.22, "HSE06, relaxed": -0.87}, "formation_energy_eV": {"r²SCAN": 0.53, "HSE06": 0.38, "DD-PBE0": 0.01, "HISS": 0.24, "HSE06, relaxed": 0.36}, "of_which_the_images'_correction_in_r²SCAN_eV": 0.08, "relaxed_at_+1,_in_r²SCAN_at_the_lower_cutoff": {"over_the_form_given_at_+1_eV": 0.55, "film's_furthest_atom_from_its_first_place_Å": 1.02}}], "level_(+1/−1)_from_the_conduction_edge_eV": {"r²SCAN": 0.59, "HSE06": 0.43, "DD-PBE0": 0.05, "HISS": 0.19, "HSE06, relaxed": 0.39}, "that_level_with_each_form_at_−1_eV": {"searched as H⁻ on metal": {"r²SCAN": 0.85, "HSE06": 0.67, "DD-PBE0": 0.27, "HISS": 0.33, "HSE06, relaxed": 0.64}, "searched as a hydroxyl beside two trapped electrons": {"r²SCAN": 0.59, "HSE06": 0.43, "DD-PBE0": 0.05, "HISS": 0.19, "HSE06, relaxed": 0.39}}, "that_level_with_the_lower_forms_one_hop_away_eV": {"r²SCAN": 0.63, "HSE06": 0.47, "DD-PBE0": 0.09, "HISS": 0.24, "HSE06, relaxed": 0.43}, "stable_charge_at_the_conduction_edge,_before_any_hop": {"r²SCAN": "+1", "HSE06": "+1", "DD-PBE0": "+1", "HISS": "+1", "HSE06, relaxed": "+1"}, "those_methods_agree_on_it": true, "repeats": [{"method": "Exact exchange with RPA correlation in our DFT code, on r²SCAN's orbitals, with a screening cutoff of 200 eV and at the same k-point and structures. The program warns of so coarse a mesh, but in one InGaZnO₄ cell a 2×2×2 one moved a level and two barriers by under 0.01 eV (about 1% of a barrier). The gap and the edge are G₀W₀'s, on r²SCAN, with a 2×2×2 mesh and a screening cutoff of 100 eV, and the images' correction is r²SCAN's.", "cell's_gap_eV": 3.07, "level_(+1/−1)_with_the_first_form_at_−1,_from_the_conduction_edge_eV": 0.2}], "notes": ["In the first form at −1, the film doesn't go back once the defect is undone, but in r²SCAN stays 0.54 eV over where it began.", "In the second form at −1, in r²SCAN, the highest filled level lies over the conduction edge or within 0.3 eV of it, so in a larger cell the band may take its electrons.", "In the second form at −1, the film doesn't go back once the defect is undone, but in r²SCAN stays 0.85 eV over where it began."], "note_on_the_runs": "A run of rough relaxations has up to four, with the time of all and the steps of the longest.", "run_times": ["rough r²SCAN relaxations of a search, in our DFT code, 32 runs (168 to 169 atoms): 64 to 642 s each on 8 vCPUs (AMD EPYC).", "relaxations with a learned potential, and not DFT, 2 runs (169 atoms): 7 s each on one shared H100.", "r²SCAN relaxation and single point, in our DFT code, 6 runs (168 to 169 atoms): 175 to 422 s each on 8 vCPUs (AMD EPYC, AMD EPYC 9755).", "single points in HSE06, DD-PBE0, HISS, with the search for lower states, in our DFT code, 3 runs (168 to 169 atoms): 39 to 48 s each on one H200.", "HSE06 relaxation and single point, in our DFT code, 3 runs (168 to 169 atoms): 21 to 33 s each on one H200.", "r²SCAN force constants by finite differences, in our DFT code, 3 runs (169 atoms): 253 to 648 s each on 8 vCPUs (AMD EPYC, AMD EPYC 9755).", "the molecule H₂ in each method, in our DFT code (2 atoms): 149 s on 8 vCPUs (AMD EPYC).", "rough r²SCAN relaxations of a search, in our DFT code, 28 runs (168 to 169 atoms): 137 to 2,684 s each on 4 vCPUs (AMD EPYC, AMD EPYC 9755, Intel Xeon).", "single points in HSE06, DD-PBE0, HISS, with the search for lower states, in our DFT code (169 atoms): 45 s on one H100.", "HSE06 relaxation and single point, in our DFT code (169 atoms): 30 s on one H100.", "single point with r²SCAN, then GW, in our DFT code (168 atoms): 40 s on one H200.", "single point with r²SCAN, then the RPA, in our DFT code, 2 runs (169 atoms): 86 s each on one H200.", "single points in r²SCAN, HSE06, DD-PBE0, HISS, with the search for lower states, in our DFT code (168 atoms): 124 s on one H200.", "single points in HSE06, with the search for lower states, in our DFT code (168 atoms): 36 s on one H200."]}